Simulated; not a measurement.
{"formula": "CdAs", "space_group": "Pbca", "property": "large polarons", "method": {"name": "r²SCAN, by Fröhlich's model and Feynman's solution of it, from the band masses, the Born charges and the vibrations at Γ", "program": "dft", "known_error": "In our tests on six simple semiconductors and halides, the electrons' coupling lay within 20% of the value that follows from measurements in five (listed by Devreese, arXiv:cond-mat/0004497) and was half of it in CuCl (whose measured phonon we took from memory), and holes, edges of d or f bands and compounds of Pb, Bi or Po weren't tested."}, "notes": ["Spin–orbit coupling is left out. Where an edge is made of the levels of As, other than s levels, it can change that carrier's mass severalfold, and the other values change with the mass.", "Masses are in electron masses, at the polar phonons' energy from each band edge, and α is the Fröhlich coupling. The model leaves out short-range forces, which can trap a carrier whatever its α.", "Here k is in the reciprocal vectors of the cell that is given."], "caution": "Some of these results are doubtful; see the notes after them.", "structure": {"cell": {"a": 6.038, "b": 7.852, "c": 8.086}, "sites": [["Cd", "8c", 0.0456, 0.1301, 0.1383], ["As", "8c", 0.1331, 0.5648, 0.9047]], "relaxed_in": "r²SCAN", "starting_structure": "a calculated one from the Materials Project"}, "values": {"electron_frohlich_coupling": null, "electron_polaron_binding_meV": null, "electron_polaron_mass_m_e": null, "hole_frohlich_coupling": null, "hole_polaron_binding_meV": null, "hole_polaron_mass_m_e": null, "mean_longitudinal_polar_phonon_meV": null}, "ground_state": {"method": "r²SCAN", "program": "dft", "energy_above_hull_meV_per_atom": 11, "magnetic_order": "none"}, "notes_on_the_results": {"notes": ["A polar vibration is so soft that the coupling depends on small errors in the forces. The lowest polar one lies at 35 cm⁻¹, and its kinetic energy is 88% Cd and 12% As. Adding (2.5 meV)² to the square of each vibration's energy changes the coupling by more than our limit of 8%.", "ε∞ is 17.84 and ε₀ is 28.3, and 1/ε∞ − 1/ε₀, as a mean over directions, is 0.0207. The longitudinal polar modes that screen most lie between 5 and 25 meV. One mean stands for them only roughly. Of all this, only ε∞ counts as a value.", "Electrons, at a point near k = (0.26, 0.19, 0.11): the conductivity mass is 0.20, and α uses ⟨√m⟩² = 0.21. Summed over the polar modes, α is 0.31, and with a mean phonon of 14 meV the length √(ħ/2mω) is 36.5 Å. The polaron is bound by 4.3 meV, and its mass is 0.21. Another valley at a point near k = (0, 0, 0.34), 0.06 eV further from the gap, is left out. None of these numbers for the electrons counts as a value, since they rest on that soft vibration.", "Holes, at a point near k = (0.44, 0, 0): the conductivity mass is 0.30, and α uses ⟨√m⟩² = 0.35. Summed over the polar modes, α is 0.41, and with a mean phonon of 13 meV the length √(ħ/2mω) is 28.5 Å. The polaron is bound by 5.5 meV, and its mass is 0.33. With the band's anisotropy, the coupling is taken to add to the polaron's mass as α = 0.49 would in a round band. By direction and band, the masses run from about 0.16 to 1.2 or more, so one mass stands for them only roughly. None of these numbers for the holes counts as a value, since they rest on that soft vibration.", "With so narrow a calculated gap, ε∞ and a light band's mass can be far off, and the polarons' values with them.", "The remaining notes are on the crystal's structure and ground state.", "In r²SCAN, a gap as narrow as this crystal's is often half the real one, or less."]}, "run_times": {"this_property": ["r²SCAN DFPT Γ-point phonons, permittivity and Born charges with their ground state (16 atoms, 96 k-points, 448-point k-mesh for the density and further k-points of its own for the field's response): 7.2 min on 16 vCPUs (Intel Xeon).", "r²SCAN single point with band energies, 2 runs (16 atoms, 72 k-points): 36 s (bands at 99 k-points) and 43 s (bands at 393 k-points) on 16 vCPUs (Intel Xeon).", "r²SCAN single point with band energies, 4 runs (16 atoms, 72 k-points): from 24 s to 86 s (both of those: bands at 7 k-points) on 4 vCPUs (Intel Xeon), summing to 3.2 min.", "Together these used 2.5 vCPU-hours."]}}